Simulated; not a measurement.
{"formula": "Ca3V2Cu2P4", "space_group": "P-3m1", "property": "altermagnetism and spin splitting", "method": {"name": "r²SCAN", "program": "dft", "known_error": "Its classing of a given order agreed with a second analysis for all 137 antiferromagnets in our tests, so it is as sure as the calculated order and structure."}, "notes": ["In the calculated order, spins are opposed in all of the V–V pairs at 2.77 Å and in none at 3.94 Å. The real crystal's pattern can be another."], "caution": "The crystal's structure or ground state is in some doubt; see the notes after the results.", "structure": {"cell": {"a": 3.944, "c": 15.04}, "sites": [["Ca", "1a", 0, 0, 0], ["Ca", "2c", 0, 0, 0.2679], ["V", "2d", "1/3", "2/3", 0.4477], ["Cu", "2d", "1/3", "2/3", 0.8653], ["P", "2d", "1/3", "2/3", 0.1328], ["P", "2d", "1/3", "2/3", 0.6096]], "relaxed_in": "r²SCAN", "starting_structure": "a calculated one from the Open Quantum Materials Database"}, "values": {"is_altermagnet": false, "largest_spin_moment_within_a_sphere_μB": 1.51}, "ground_state": {"method": "r²SCAN", "program": "dft", "energy_above_hull_meV_per_atom": 54, "magnetic_order": "antiferromagnetic"}, "notes_on_the_results": {"notes": ["It isn't an altermagnet, since a translation takes one spin's atoms to the other's, which makes the two spins' bands the same at every k-point. None of the orders that were searched is one.", "The remaining notes are on the crystal's structure and ground state.", "Only some starts reach its moments, and DFT often gives such a metal moments that the real one lacks, so this one's may not be real."]}}